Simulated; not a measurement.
{"formula": "Ho2O2(SO4)", "space_group": "C2/c", "property": "elastic stiffness", "method": {"name": "r²SCAN, from the stresses under strains of about 1% with the atoms relaxed, at 0 K", "program": "our DFT code", "known_error": "In our tests of r²SCAN on semiconductors and insulators without moments, the bulk modulus was typically 6% from the measured one (167 crystals), and the shear modulus 4%, mostly too high (57)."}, "notes": ["The constants are the independent ones, in Voigt's notation, with x along a and y in the plane of a and b.", "The first three moduli are a polycrystal's, as Hill's means of Reuss's and Voigt's bounds, and they give the sound speeds and the Debye temperature. The hydrostatic bulk modulus is a single crystal's, in the limit of zero pressure. The minimum conductivity is Cahill's estimate of what vibrations alone would carry in the same solid fully disordered, at high temperature, and isn't the crystal's.", "An elastically stable crystal can still have unstable vibrations.", "With 4f held in the core, any softening from those electrons' order or their response to a strain is left out. In our tests on 19 such crystals of trivalent lanthanides, eight of them elements, the bulk modulus was typically 4% from the measured one.", "The remaining notes are on the crystal's structure and ground state.", "Ho is calculated as trivalent, with its 4f electrons held in the core, so their moment and levels are left out. Its PAW file is pslibrary's, regenerated with an added f projector that was set by agreement with VASP.", "The gap in r²SCAN is usually too narrow, but the 4f levels that are left out, above all Pr's and Tb's, can really lie inside a wide gap, and make the real one narrower still."], "values": {"bulk_modulus_GPa": 140, "shear_modulus_GPa": 55.4, "young_modulus_GPa": 147, "poisson_ratio": 0.32, "elastically_stable": true, "elastic_constants_GPa": {"C11": 190, "C12": 117, "C13": 100, "C22": 239, "C23": 88.6, "C33": 220, "C44": 86.8, "C55": 48.1, "C66": 45.2, "C15": -13.0, "C25": 14.7, "C35": 4.9, "C46": -0.9}, "density_g_per_cm3": 7.34, "hydrostatic_bulk_modulus_GPa": 139, "bulk_modulus_bounds_GPa": [139, 140], "shear_modulus_bounds_GPa": [52.0, 58.9], "universal_anisotropy_index": 0.66, "bulk_over_shear_modulus": 2.52, "young_moduli_along_x_y_z_GPa": [106, 153, 161], "linear_compressibilities_along_x_y_z_per_TPa": [2.75, 1.9, 2.52], "longitudinal_sound_speed_km_per_s": 5.4, "transverse_sound_speed_km_per_s": 2.75, "mean_sound_speed_km_per_s": 3.08, "debye_temperature_K": 406, "minimum_lattice_thermal_conductivity_W_per_m_K": 1.2}, "structure": {"cell": {"a": 13.266, "b": 4.13, "c": 7.959, "beta": 108.04}, "sites": [["Ho", "8f", 0.1718, 0.0098, 0.0847], ["S", "4e", 0, 0.4449, 0.25], ["O", "8f", 0.0003, 0.2313, 0.4007], ["O", "8f", 0.0957, 0.3537, 0.7989], ["O", "8f", 0.245, 0.4801, 0.6229]], "relaxed_in": "r²SCAN", "starting_structure": "a calculated one from the Open Quantum Materials Database"}, "ground_state": {"method": "r²SCAN", "program": "our DFT code", "energy_above_hull_meV_per_atom": 0, "magnetic_order_without_4f_moments": "none"}, "run_times": {"this_property": ["Our DFT code, r²SCAN relaxation in a fixed cell for the elastic constants, 9 runs (18 atoms, 108 k-points): from 12 s (2 steps) to 32 s (6 steps) on 16 vCPUs (AMD EPYC), summing to 3.3 min."]}}